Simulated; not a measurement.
{"material": "amorphous Ge₃₁S₅₀Se₁₉", "nominal_atomic_percent": {"Ge": 31.0, "S": 50.0, "Se": 19.0}, "how_its_cells_were_made": "A learned potential (a NEP) cooled 6 melts of about 100 atoms (starting temperature 1200 K) at 0.7 K/ps, under 0.3 GPa, and another, PET-MAD, annealed them. VASP, in r²SCAN+rVV10 without spin, then relaxed each glass's atoms and volume at 0 K. The melts were cooled under a load, which was chosen to bring six trial glasses near their measured densities. So fast a quench leaves more disorder than a real glass has, and the composition may really crystallise or unmix.", "cell": "Number 3 of 5. One cell's values scatter about the glass's.", "atoms_in_the_cell": {"Ge": 31, "S": 50, "Se": 19}, "structure": {"method": "A learned potential's quench, last relaxed in r²SCAN+rVV10 by our DFT code.", "cubic_cell_side_angstrom": 14.356, "positions_angstrom": {"Ge": [[11.0, 4.56, 14.28], [12.28, 7.52, 13.12], [14.16, 5.47, 0.93], [3.49, 9.37, 0.08], [6.86, 5.68, 10.71], [11.35, 7.25, 2.18], [7.28, 9.11, 10.4], [5.93, 0.91, 3.52], [12.23, 10.28, 3.39], [2.92, 3.24, 12.42], [13.61, 11.8, 1.35], [11.53, 1.31, 5.6], [8.03, 12.21, 11.67], [12.9, 13.44, 4.29], [7.1, 3.21, 9.32], [0.34, 5.21, 8.8], [2.25, 11.3, 7.99], [0.58, 2.39, 10.91], [5.36, 3.04, 0.79], [6.85, 11.99, 3.84], [8.18, 3.19, 12.83], [3.33, 9.1, 6.32], [3.36, 5.73, 6.94], [5.84, 9.56, 2.53], [8.96, 11.23, 8.29], [3.16, 5.86, 0.53], [1.42, 13.36, 10.04], [1.81, 11.53, 13.1], [5.54, 3.83, 6.31], [10.63, 9.78, 10.98], [12.2, 4.01, 7.14]], "S": [[3.31, 3.67, 6.08], [4.73, 2.22, 13.18], [13.58, 0.46, 5.91], [11.13, 5.78, 12.43], [13.78, 4.29, 10.62], [4.79, 11.43, 3.22], [7.49, 12.9, 5.79], [2.54, 7.83, 1.38], [9.12, 8.15, 11.19], [7.6, 5.34, 12.79], [7.92, 10.18, 3.1], [6.41, 10.7, 11.66], [2.28, 7.23, 5.68], [4.31, 1.82, 2.34], [5.03, 14.14, 5.06], [0.99, 2.37, 13.12], [8.38, 5.07, 9.19], [3.65, 9.62, 8.47], [6.72, 4.05, 4.4], [12.91, 3.68, 0.59], [2.86, 13.42, 8.31], [10.33, 2.72, 13.27], [0.01, 6.92, 13.59], [5.3, 7.85, 3.87], [12.62, 8.85, 11.36], [1.72, 4.5, 1.53], [5.71, 9.11, 0.34], [5.32, 4.18, 10.22], [7.66, 2.27, 4.1], [11.41, 11.76, 1.89], [12.66, 11.42, 5.25], [1.98, 10.81, 5.83], [0.08, 3.8, 7.09], [7.11, 13.85, 12.97], [9.35, 11.95, 6.21], [2.72, 2.55, 10.29], [2.77, 11.39, 0.76], [11.29, 2.53, 8.6], [5.46, 8.95, 5.6], [5.59, 5.93, 7.06], [11.52, 3.49, 5.1], [5.71, 7.57, 10.59], [14.17, 9.87, 2.34], [11.64, 5.99, 8.05], [10.98, 10.48, 8.9], [10.28, 1.14, 7.43], [10.9, 0.05, 3.89], [10.91, 8.57, 3.95], [13.46, 6.96, 8.18], [7.45, 9.6, 8.24]], "Se": [[11.13, 8.76, 0.37], [5.3, 5.35, 1.32], [8.27, 13.15, 9.5], [9.79, 5.47, 1.79], [2.51, 6.0, 9.14], [10.13, 11.5, 12.54], [13.94, 0.51, 9.92], [2.64, 9.46, 12.23], [13.82, 11.84, 13.35], [3.06, 5.63, 12.52], [6.48, 1.95, 7.46], [0.11, 13.66, 2.53], [6.16, 12.91, 0.35], [0.45, 11.25, 9.55], [8.05, 1.76, 10.93], [7.49, 13.72, 2.19], [2.75, 13.4, 12.02], [7.64, 2.51, 0.69], [13.47, 6.53, 2.91]]}}, "density": {"method": "The volume that VASP's r²SCAN+rVV10 gave after the learned potential's quench.", "known_error": "It was about 4% under the measured density in 32 chalcogenide glasses and films.", "g_per_cm3": 3.01}, "thermal_conductivity": {"method": "Calculated by the harmonic theory of Allen and Feldman, in r²SCAN+rVV10 without spin, by our plane-wave PAW DFT code. That relaxed the cell's atoms again at its volume, to 0.003 eV/Å, and found its force constants by perturbation theory, at 300 eV and Γ. They were interpolated to 4×4×4 wavevectors, with the long-ranged forces of the Born charges. A mode's diffusivity sums its couplings to the others by the heat flux, and we gave that sum's delta function a Gaussian's standard deviation of 0.59 meV, which is four spacings of the lower half of the modes. The modes have Bose–Einstein statistics, and the structure is frozen at every temperature. Anharmonicity, the long free paths of sound waves, any electrons' heat and a film's interfaces are left out.", "known_error": "It usually reads low, and it failed its check on changes. For about 35 chalcogenide glasses and films at room temperature, it gave a median of about 0.75 of the measured value, and 0.6 to 1.15 for eight in ten. Most bulk selenides read about 0.7, as did Ge₂Sb₂Te₅, the best-measured film, while one laboratory's films and two Te-rich glasses mostly read high. It followed the changes among bulk Ge–Ga–Se glasses, but among like tellurides it did worse than assuming none. Other temperatures are unchecked, and many such glasses soften or crystallise below 600 K.", "at_300_k_w_per_m_k": 0.15, "along_x_y_and_z_at_300_k_w_per_m_k": [0.122, 0.169, 0.159], "by_temperature_w_per_m_k": {"100 K": 0.122, "150 K": 0.136, "200 K": 0.143, "250 K": 0.147, "300 K": 0.15, "400 K": 0.153, "500 K": 0.154, "600 K": 0.155}}, "dielectric_response": {"method": "Perturbation theory in r²SCAN+rVV10 by our DFT code, on one shifted k-point, with the ions' part from the harmonic modes at Γ. One soft mode can dominate that part in a cell.", "known_error": "These weren't checked against measurements, and defect levels in a quenched cell's gap can inflate them. In 99 chalcogenide cells the electronic constant was a median 6% above that of a method in VASP, and the static one 9%.", "electronic_dielectric_constant": 4.59, "static_dielectric_constant": 6.2, "mean_born_charges_e": {"Ge": 2.39, "S": -1.12, "Se": -0.94}}, "notes_on_the_results": {"remarks": ["One melt gave no relaxation. The relaxation stalled."]}, "run_times": ["r²SCAN+rVV10 relaxation, perturbation theory with a field and Allen–Feldman sums in our DFT code (100 atoms): 868 s on 16 vCPUs (AMD EPYC)."]}